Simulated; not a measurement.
{"material": "amorphous SiO₂/largely crystalline HfO₂ with an oxide layer of Zr", "family": "dipole layers between amorphous silica and largely crystalline hafnia", "design": {"dopant": "Zr", "codopant": null, "share": 50}, "added_cations_1e14_per_cm2": {"Zr": 7.26}, "method": "Learned potentials made this structure. NEP89 quenched the two films, and PET-MAD relaxed them, and then, with every mass set to 25 u, melted the middle of the stack at 5000 K, held it at 3200 K for 4.5 ps, cooled it to 1400 K in 9 ps and then to 100 K, and relaxed it. r²SCAN at 500 eV (PAW, Γ point, dipole correction) then relaxed it for up to 12 steps, towards 0.12 eV/Å. Atoms tagged 0 stayed where the potentials put them, and those tagged 2 moved as one body. The undoped stacks' and crystalline oxides' values were calculated beforehand in the DFT code, with the same PAW files. A threshold shift is the vacuum step of a blank, which is the same stack with a layer of HfO₂, less this stack's.", "check_against_measurements": "This method missed its check: for six elements, differences between mean shifts were 0.32 V off, where 0.25 was allowed and predicting no change gives 0.44. That supports a large change's direction, and not its size. The other quantities are unchecked. No measured shift was compared for Zr.", "limits": "There is no silicon channel, gate metal or fixed charge, and the layer was put at the interface by hand. The potentials have no explicit long-range electrostatics. PET-MAD's energies favour large dipoles more than r²SCAN's do, so it probably exaggerates differences between layers. The slab's free faces can set its gap. The melt's height is fixed by an assumed volume for each oxide, which the added thickness mostly repeats.", "note": "This is one small glass. Its step scatters from glass to glass by 0.6 to 1.2 V, depending on the layer, so only the mean of many is a prediction. A state's shares are as the DFT code divides it among the atoms, and another division would give other shares.", "zero_of_the_shifts": "The blank only adds HfO₂ to HfO₂, which should shift nothing, yet its vacuum step lies 0.26 ± 0.05 V from that of the stack with no layer, for an unknown cause. So the zero of these shifts is unsure by about that much, and those from the blank were mostly more negative than the measured ones. This layer's mean shift is negative from the blank and positive from the stack with no layer, so the calculation doesn't show which way it moves a threshold.", "threshold_shift_of_all_cells_V": {"mean": -0.075, "standard_error": 0.065, "cells": 125, "mean_from_the_stack_with_no_layer": 0.199}, "r2SCAN": {"vacuum_step_hafnia_less_silica_eV": 0.176, "slab_gap_eV": 3.868, "highest_filled_state_shares": {"Si": 0.0, "O": 0.95, "Hf": 0.05, "Zr": 0.0}, "lowest_empty_state_shares": {"Si": 0.02, "O": 0.34, "Hf": 0.03, "Zr": 0.62}, "threshold_shift_V": -0.572, "largest_force_left_eV_per_angstrom": 0.078, "dopants": {"Zr": {"effective_coordination_number": 5.38, "oxygen_bond_angstrom": 2.086, "share_of_its_oxygens_on_Si": 0.4, "share_of_its_oxygens_on_Hf": 0.66}}, "Si_O_Si_bridges": 40, "oxygens_on_one_Si": 16, "O_O_bonds": 0}, "structure_from_the_learned_potentials": {"cell_angstrom": [10.5, 10.5, 30.0], "elements": "Si O O Si Si Si Si O O Si Si O Si O O O O O O Si O O Si O O O O Si O Si O Si O O O O O O Si O O O Si O Si O Si Si O Si O Si Si O O Si O O O O O O O Si O Si O O O O O O O O O O Hf O O O O O O Hf Hf O Hf Hf Hf Hf O Hf O O Hf Hf Hf O O O O O O Hf Hf O O O O O O O Hf O O Hf O O O O O Hf O Hf O O O O O O O Hf O Hf O Hf Hf O O O Hf O Hf Hf Zr O O Zr O Zr O O Zr O Zr Zr O Zr O O Zr O O O O O O O", "tags": "111001111100101010001101100110101000101010111000011100101001101101110101111211211211111112111211211121221121112122111221211122121221121121112211111111111111111111111111", "positions_angstrom": [[9.268, 9.017, 15.136], [3.226, 4.366, 10.723], [0.235, 7.896, 11.786], [3.596, 3.694, 6.545], [5.059, 10.08, 8.365], [7.332, 2.33, 11.892], [3.04, 5.838, 18.457], [1.015, 1.569, 11.581], [8.76, 1.75, 11.426], [9.431, 8.786, 12.154], [6.963, 6.134, 8.132], [6.933, 4.547, 8.423], [10.111, 0.93, 11.12], [4.485, 0.013, 5.155], [3.616, 0.664, 12.082], [4.47, 0.942, 7.669], [2.905, 7.482, 18.21], [0.477, 1.61, 7.812], [4.698, 9.013, 7.217], [1.615, 8.083, 7.004], [2.558, 2.115, 18.394], [10.324, 5.994, 9.266], [4.222, 6.594, 6.498], [0.264, 4.616, 11.678], [9.022, 3.88, 9.88], [10.227, 4.294, 7.154], [6.672, 10.283, 8.532], [1.83, 8.337, 11.808], [4.409, 5.267, 12.85], [5.058, 1.201, 6.152], [6.168, 1.642, 19.948], [3.952, 9.093, 5.753], [10.053, 0.18, 9.68], [4.401, 7.62, 5.217], [2.312, 8.982, 5.795], [0.42, 6.954, 6.932], [5.4, 8.979, 13.149], [8.428, 6.353, 7.43], [2.991, 3.393, 9.423], [5.656, 6.439, 7.24], [10.039, 10.275, 12.297], [4.059, 3.789, 8.093], [3.236, 0.298, 10.545], [3.062, 1.771, 9.78], [7.588, 3.403, 9.328], [4.502, 2.638, 5.701], [7.608, 0.792, 7.633], [0.862, 3.185, 7.629], [8.03, 2.126, 8.504], [7.478, 7.061, 11.091], [7.294, 5.816, 15.068], [9.77, 5.137, 10.526], [9.959, 5.845, 7.671], [2.048, 3.235, 6.529], [8.641, 8.666, 13.594], [10.395, 0.1, 8.066], [6.813, 6.888, 9.609], [1.39, 3.783, 9.056], [3.802, 5.15, 5.897], [2.144, 9.512, 10.653], [6.659, 6.781, 12.51], [8.996, 0.065, 7.204], [4.628, 1.603, 16.989], [3.027, 5.316, 12.039], [0.916, 9.347, 7.805], [0.418, 4.323, 13.273], [6.609, 2.923, 10.538], [2.571, 6.858, 11.7], [6.688, 1.162, 6.317], [8.21, 8.521, 11.124], [2.917, 7.122, 7.413], [8.647, 5.982, 11.296], [0.808, 7.751, 20.305], [4.022, 5.161, 17.321], [3.102, 9.416, 15.96], [6.784, 0.336, 24.845], [8.242, 4.262, 18.858], [1.431, 3.532, 20.315], [8.714, 6.113, 23.205], [0.884, 0.072, 20.275], [1.037, 0.748, 15.084], [9.978, 4.072, 22.464], [5.803, 10.204, 18.331], [2.581, 1.137, 16.463], [9.777, 7.439, 18.932], [5.575, 7.305, 18.243], [9.881, 0.14, 18.694], [0.923, 3.305, 18.326], [0.098, 2.506, 21.463], [5.312, 5.913, 23.715], [9.069, 7.725, 21.063], [5.624, 2.346, 21.872], [8.036, 5.937, 17.67], [3.625, 9.504, 23.673], [7.067, 10.222, 19.948], [10.376, 6.092, 21.8], [7.651, 7.691, 22.499], [4.061, 2.702, 20.621], [2.05, 3.199, 16.133], [2.103, 9.184, 13.158], [6.696, 4.914, 24.689], [10.5, 6.806, 17.134], [0.416, 7.614, 22.969], [5.544, 9.955, 23.655], [2.317, 9.057, 19.733], [6.487, 8.454, 20.804], [7.458, 2.779, 22.755], [6.254, 6.192, 21.998], [6.767, 3.599, 17.503], [6.601, 5.111, 19.653], [2.036, 2.576, 22.59], [3.705, 5.518, 19.924], [2.788, 0.648, 22.418], [6.11, 7.984, 23.825], [0.676, 9.084, 18.087], [4.803, 8.968, 17.071], [3.276, 10.109, 18.237], [6.43, 0.368, 22.038], [4.67, 4.2, 22.692], [3.556, 0.081, 20.694], [3.558, 6.644, 24.217], [2.939, 4.154, 21.563], [1.631, 5.15, 18.253], [6.718, 1.657, 16.885], [8.593, 9.37, 23.116], [9.937, 0.904, 22.56], [8.132, 1.049, 18.09], [8.949, 2.5, 24.794], [8.258, 7.988, 15.866], [1.885, 5.739, 22.183], [4.505, 1.39, 23.241], [1.804, 0.652, 13.265], [3.415, 1.27, 14.496], [8.226, 1.029, 23.676], [8.909, 0.119, 20.52], [10.21, 9.42, 21.838], [8.35, 4.156, 23.89], [9.583, 5.538, 19.84], [0.361, 1.444, 17.382], [3.435, 7.939, 21.16], [2.508, 7.772, 22.973], [1.503, 9.703, 22.721], [4.264, 1.271, 19.092], [3.16, 4.633, 15.379], [5.056, 0.286, 13.676], [0.254, 8.47, 15.047], [7.482, 3.629, 12.845], [5.469, 6.698, 20.194], [5.175, 4.381, 15.227], [6.589, 8.039, 14.427], [9.706, 3.924, 17.002], [7.83, 2.233, 15.395], [9.815, 1.952, 15.591], [9.087, 0.022, 15.572], [1.647, 8.028, 16.357], [6.252, 4.935, 13.559], [2.099, 4.59, 13.299], [9.275, 5.802, 15.978], [5.934, 9.955, 15.518], [4.434, 9.968, 9.821], [6.05, 5.609, 16.937], [2.36, 6.378, 15.532], [0.078, 2.856, 13.857], [10.17, 5.375, 14.234], [6.422, 1.273, 12.682], [9.672, 2.774, 19.602], [5.3, 7.321, 15.759], [8.574, 8.988, 18.681]]}, "structure_after_r2SCAN": {"cell_angstrom": [10.5, 10.5, 30.0], "elements": "Si O O Si Si Si Si O O Si Si O Si O O O O O O Si O O Si O O O O Si O Si O Si O O O O O O Si O O O Si O Si O Si Si O Si O Si Si O O Si O O O O O O O Si O Si O O O O O O O O O O Hf O O O O O O Hf Hf O Hf Hf Hf Hf O Hf O O Hf Hf Hf O O O O O O Hf Hf O O O O O O O Hf O O Hf O O O O O Hf O Hf O O O O O O O Hf O Hf O Hf Hf O O O Hf O Hf Hf Zr O O Zr O Zr O O Zr O Zr Zr O Zr O O Zr O O O O O O O", "tags": "111001111100101010001101100110101000101010111000011100101001101101110101111211211211111112111211211121221121112122111221211122121221121121112211111111111111111111111111", "positions_angstrom": [[9.272, 9.254, 15.033], [3.272, 4.465, 10.666], [0.289, 7.972, 11.805], [3.596, 3.694, 6.545], [5.059, 10.08, 8.365], [7.338, 2.404, 11.897], [3.144, 6.176, 18.261], [1.012, 1.715, 11.459], [8.733, 1.751, 11.416], [9.493, 8.895, 12.099], [6.963, 6.134, 8.132], [6.933, 4.547, 8.423], [10.123, 1.019, 11.066], [4.485, 0.013, 5.155], [3.623, 0.763, 12.025], [4.47, 0.942, 7.669], [3.054, 7.819, 17.964], [0.477, 1.61, 7.812], [4.698, 9.013, 7.217], [1.615, 8.083, 7.004], [2.687, 2.479, 18.22], [10.343, 6.021, 9.245], [4.222, 6.594, 6.498], [0.321, 4.687, 11.592], [9.019, 3.904, 9.875], [10.227, 4.294, 7.154], [6.672, 10.283, 8.532], [1.877, 8.447, 11.805], [4.462, 5.391, 12.818], [5.058, 1.201, 6.152], [6.278, 2.021, 19.728], [3.952, 9.093, 5.753], [10.037, 0.198, 9.664], [4.401, 7.62, 5.217], [2.312, 8.982, 5.795], [0.42, 6.954, 6.932], [5.392, 9.13, 13.05], [8.428, 6.353, 7.43], [2.998, 3.436, 9.417], [5.656, 6.439, 7.24], [10.155, 10.368, 12.244], [4.059, 3.789, 8.093], [3.251, 0.358, 10.512], [3.093, 1.822, 9.746], [7.588, 3.406, 9.327], [4.502, 2.638, 5.701], [7.608, 0.792, 7.633], [0.862, 3.185, 7.629], [8.03, 2.126, 8.504], [7.535, 7.159, 11.028], [7.39, 6.032, 14.937], [9.771, 5.174, 10.496], [9.959, 5.845, 7.671], [2.048, 3.235, 6.529], [8.616, 8.906, 13.49], [10.395, 0.1, 8.066], [6.834, 6.94, 9.57], [1.39, 3.783, 9.056], [3.802, 5.15, 5.897], [2.131, 9.611, 10.623], [6.692, 6.934, 12.419], [8.996, 0.065, 7.204], [4.739, 1.887, 16.779], [3.101, 5.445, 11.966], [0.916, 9.347, 7.805], [0.504, 4.444, 13.181], [6.6, 2.941, 10.527], [2.644, 6.985, 11.636], [6.688, 1.162, 6.317], [8.316, 8.594, 11.024], [2.917, 7.122, 7.413], [8.668, 6.044, 11.259], [0.965, 8.018, 20.061], [4.12, 5.46, 17.153], [3.269, 9.678, 15.725], [6.928, 0.704, 24.633], [8.349, 4.586, 18.734], [1.553, 3.922, 20.117], [8.858, 6.48, 22.993], [1.002, 0.367, 20.042], [1.1, 0.893, 15.02], [10.122, 4.44, 22.252], [5.84, 10.486, 18.208], [2.667, 1.43, 16.324], [9.896, 7.737, 18.716], [5.704, 7.619, 18.09], [9.995, 0.42, 18.499], [1.035, 3.658, 18.148], [0.248, 2.883, 21.278], [5.455, 6.28, 23.503], [9.226, 8.078, 20.863], [5.756, 2.724, 21.668], [8.175, 6.236, 17.521], [3.768, 9.872, 23.461], [7.186, 10.595, 19.756], [10.522, 6.45, 21.597], [7.794, 8.058, 22.287], [4.14, 2.989, 20.47], [2.145, 3.507, 15.967], [2.173, 9.318, 13.132], [6.84, 5.282, 24.477], [10.628, 7.102, 16.923], [0.56, 7.981, 22.757], [5.688, 10.323, 23.443], [2.415, 9.374, 19.498], [6.622, 8.816, 20.616], [7.602, 3.147, 22.543], [6.396, 6.549, 21.784], [6.9, 3.897, 17.367], [6.663, 5.463, 19.428], [2.18, 2.943, 22.378], [3.801, 5.855, 19.725], [2.932, 1.015, 22.206], [6.253, 8.351, 23.613], [0.801, 9.384, 17.857], [4.893, 9.22, 16.926], [3.317, 10.474, 17.996], [6.573, 0.736, 21.826], [4.814, 4.567, 22.48], [3.656, 0.38, 20.478], [3.701, 7.012, 24.005], [3.076, 4.524, 21.358], [1.727, 5.511, 18.052], [6.81, 1.983, 16.757], [8.736, 9.738, 22.904], [10.08, 1.272, 22.348], [8.211, 1.328, 17.955], [9.092, 2.867, 24.582], [8.284, 8.219, 15.764], [2.029, 6.106, 21.97], [4.648, 1.758, 23.029], [1.805, 0.82, 13.173], [3.404, 1.554, 14.342], [8.37, 1.396, 23.464], [9.04, 0.417, 20.324], [10.344, 9.78, 21.653], [8.494, 4.523, 23.678], [9.696, 5.86, 19.668], [0.476, 1.769, 17.249], [3.613, 8.259, 20.939], [2.651, 8.139, 22.761], [1.646, 10.07, 22.509], [4.35, 1.598, 18.919], [3.288, 4.914, 15.212], [5.016, 0.408, 13.682], [0.242, 8.678, 14.844], [7.566, 3.75, 12.755], [5.54, 7.099, 20.044], [5.302, 4.579, 15.15], [6.616, 8.216, 14.295], [9.807, 4.218, 16.853], [7.94, 2.509, 15.268], [9.902, 2.184, 15.484], [9.149, 0.256, 15.504], [1.746, 8.337, 16.078], [6.354, 5.075, 13.489], [2.163, 4.738, 13.203], [9.378, 6.072, 15.826], [6.04, 10.125, 15.389], [4.434, 9.984, 9.816], [6.165, 5.877, 16.848], [2.484, 6.672, 15.318], [0.192, 2.962, 13.731], [10.248, 5.506, 14.107], [6.405, 1.418, 12.738], [9.788, 3.106, 19.445], [5.354, 7.514, 15.638], [8.703, 9.286, 18.483]]}, "run_times": ["melt and quench of 2 cells with the learned potential PET-MAD, 64 runs (168 atoms): 2,068 to 5,684 s each on 4 vCPUs (AMD EPYC, Intel Xeon).", "r²SCAN relaxation, 127 runs (168 atoms): 86 to 1,013 s each on 16 vCPUs (AMD EPYC, Intel Xeon).", "HSE06 single point, 4 runs (168 atoms): 453 to 601 s each on 16 vCPUs (AMD EPYC)."]}